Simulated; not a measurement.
{"formula": "BaGd2Si2S8", "space_group": "Cc", "property": "Mössbauer parameters", "of": {"nucleus": "155Gd"}, "method": {"name": "r²SCAN", "program": "dft", "known_error": "In our tests its isomer shifts missed 17 measured ones by 0.02 mm/s on average, of a range of 0.7."}, "notes": ["The parameters are for atoms at rest. Velocities are for the γ ray of 86.5 keV. The coupling is eQVzz, for the ground level's tabulated quadrupole moment Q of +1270 mb (Stone, IAEA, INDC(NDS)-0833, 2021). A site's number counts its element's sites in the structure's order.", "The isomer shift is against a source in SmPd₃, from the density at the nucleus by a straight line that is fitted to the measured shifts of 17 sites. Thirteen of those sites are in closely related silicides, and none is in an oxide. In our tests on three metals, Vzz was 0.4 to 1.6 times the measured one.", "Spin–orbit coupling is left out, which can move the gradients at and beside Gd. In our tests it moved some heavy elements' by next to nothing, and Bi's in Bi₂Se₃ by over half.", "The gradients are those of the magnetic state, whose order, uneven filling of the orbitals or slight distortion can give a site a gradient or an asymmetry that the structure's symmetry forbids.", "Where the asymmetry is near 1, the signs and Vzz's axis say little.", "The remaining notes are on the crystal's structure and ground state.", "The gap in r²SCAN is typically 20 to 30% too narrow, by our tests.", "r²SCAN can choose the wrong magnetic order, or give one to a crystal that really has none."], "caution": "The crystal's structure or ground state is in some doubt; see the notes after the results.", "structure": {"cell": {"a": 15.348, "b": 9.261, "c": 10.259, "beta": 120.29}, "sites": [["Ba", "4a", 0, 0.0644, 0], ["Gd", "4a", 0.1678, 0.4025, 0.4998], ["Gd", "4a", 0.3225, 0.0694, 0.011], ["Si", "4a", 0.2403, 0.2687, 0.2313], ["Si", "4a", 0.4036, 0.2231, 0.7695], ["S", "4a", 0.1658, 0.2652, 0.9902], ["S", "4a", 0.1759, 0.1448, 0.34], ["S", "4a", 0.2295, 0.4832, 0.2932], ["S", "4a", 0.255, 0.1484, 0.7016], ["S", "4a", 0.3825, 0.1789, 0.3005], ["S", "4a", 0.3845, 0.4287, 0.6711], ["S", "4a", 0.4866, 0.094, 0.701], ["S", "4a", 0.4885, 0.2175, 0.0104]], "relaxed_in": "r²SCAN", "starting_structure": "a guess, made by putting other elements into another crystal's structure, and relaxing or resizing it with learned potentials"}, "values": {"sites": {"Gd1": {"isomer_shift_mm_per_s": 0.62, "quadrupole_coupling_mm_per_s": -4.64, "Vzz_1e21_V_per_m2": -10.5, "asymmetry": 0.82, "Vzz_axis": "at 41° to its shortest bond (to S)"}, "Gd2": {"isomer_shift_mm_per_s": 0.59, "quadrupole_coupling_mm_per_s": -6.35, "Vzz_1e21_V_per_m2": -14.4, "asymmetry": 0.28, "Vzz_axis": "at 37° to its shortest bond (to S)"}}, "mean_isomer_shift_mm_per_s": 0.61}, "ground_state": {"method": "r²SCAN", "program": "dft", "energy_above_hull_meV_per_atom": 0, "magnetic_order": "antiferromagnetic", "kind_of_order_is_decided_in_this_method": false}, "notes_on_the_results": {"notes": ["No hyperfine field is given, since in our tests at Eu and Gd its contact part was 3 to 8 times the whole measured field.", "The remaining notes are on the crystal's structure and ground state.", "The magnetic order is undecided, since the lowest states are too close to rank with confidence."]}, "run_times": {"this_property": ["r²SCAN single point with electric field gradients (26 atoms, 60 k-points, spin-polarised): 92 s on 16 vCPUs (AMD EPYC)."]}}